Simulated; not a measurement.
{"formula": "Cs2MnBr4Cl2", "space_group": "I4/mmm", "property": "effective masses", "method": {"name": "r²SCAN+U+rVV10 without spin–orbit coupling or phonons, as the bare bands' conductivity masses, averaged over each edge's carriers at 300 K", "program": "The DFT code and BoltzTraP2 26.3.1", "known_error": "We have no test on magnets, whose masses depend strongly on the functional and the U."}, "notes": ["A carrier's mass is the harmonic mean over directions.", "The distance to the next band is the least at one k-point, among the states within 0.1 eV of the edge.", "The masses are averaged over magnetic domains.", "The moments are held in their order, which a real crystal may have lost at 300 K. Another order, even of nearly the same energy, can halve or double a heavy mass.", "Values are capped at 50 mₑ. A heavier mass is only rough, and the interpolation's noise can make it far too light.", "These masses can depend strongly on the U, and with the same U two codes differed by a quarter in one of our tests. Real carriers in such a crystal may hop as small polarons, which are left out.", "The remaining notes are on the crystal's structure and ground state.", "In our tests on five chlorides and bromides, the gap in r²SCAN with a U was up to 1.5 eV too narrow.", "r²SCAN+U+rVV10 can choose the wrong magnetic order, or give one to a crystal that really has none."], "caution": "Some of these results are doubtful; see the notes after them.", "structure": {"cell": {"a": 7.298, "c": 10.611}, "sites": [["Cs", "4d", 0, 0.5, 0.25], ["Mn", "2a", 0, 0, 0], ["Br", "8h", 0.241, 0.241, 0], ["Cl", "4e", 0, 0, 0.2166]], "relaxed_in": "r²SCAN+U+rVV10 (U = 1.7 eV on Mn)", "starting_structure": "a calculated one from the Alexandria database"}, "values": {"electron_mass_mₑ": 1.5, "electron_masses_by_direction_mₑ": {"in the ab plane": 1.5, "along c": 1.3}, "electron_density_of_states_mass_mₑ": 1.4, "effective_density_of_conduction_states_at_300_K_per_cm3": 4e+19, "distance_to_the_next_conduction_band_of_its_spin_eV": 0.16, "hole_mass_mₑ": 1.2, "hole_masses_by_direction_mₑ": {"in the ab plane": 0.8, "along c": "over 50"}, "hole_density_of_states_mass_mₑ": 2.6, "effective_density_of_valence_states_at_300_K_per_cm3": 1.1e+20, "distance_to_the_next_valence_band_of_its_spin_eV": 0.32}, "ground_state": {"method": "r²SCAN+U+rVV10", "program": "dft", "energy_above_hull_meV_per_atom": 46, "magnetic_order": "antiferromagnetic"}, "notes_on_the_results": {"notes": ["Holes: 0.80 mₑ in the ab plane and 140 along c, with a harmonic mean of 1.20. Their density-of-states mass, with all bands and valleys, is 2.62 mₑ. At the edge's own wavevector, the next band of its spin lies 0.42 eV lower. Among the states within 0.1 eV of the edge, that vertical distance falls to about 0.32 eV.", "The gap of these bands, 0.43 eV, is well under HSE06's, 1.19, but HSE06 can overstate the gaps of such compounds, so either may be the nearer.", "The real crystal may be a metal, without these band edges.", "The magnetic cell is twice as large as the crystal's primitive cell. That folds the bands, so the next band can be the same one, brought from another wavevector."]}, "run_times": {"this_property": ["r²SCAN+U+rVV10 single point with band energies, 5 runs (18 atoms, 216 k-points, spin-polarised): from 28 s (bands at 26 k-points) to 89 s (bands at 320 k-points) on 16 vCPUs (AMD EPYC), summing to 5.4 min.", "BoltzTraP2, band interpolation and Boltzmann transport (18 atoms, 16 bands, 401 irreducible k-points): 4 s on 4 vCPUs (AMD EPYC).", "Together these used 87 vCPU-minutes."]}}